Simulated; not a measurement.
{"material": "amorphous Ga₂₄Se₇₆", "nominal_atomic_percent": {"Ga": 24.0, "Se": 76.0}, "how_its_cells_were_made": "A learned potential (a NEP) cooled 6 melts of about 100 atoms (starting temperature 1200 K) at 0.7 K/ps, under 0.3 GPa, and another, PET-MAD, annealed them. VASP, in r²SCAN+rVV10 without spin, then relaxed each glass's atoms and volume at 0 K. The melts were cooled under a load, which was chosen to bring six trial glasses near their measured densities. So fast a quench leaves more disorder than a real glass has, and the composition may really crystallise or unmix.", "cells": 6, "density": {"method": "The volume that VASP's r²SCAN+rVV10 gave after the learned potential's quench.", "known_error": "It was about 4% under the measured density in 32 chalcogenide glasses and films.", "g_per_cm3": 4.47}, "thermal_conductivity": {"method": "Calculated by the harmonic theory of Allen and Feldman, in r²SCAN+rVV10 without spin, by our plane-wave PAW DFT code. That relaxed each cell's atoms again at its volume, to 0.003 eV/Å, and found its force constants by perturbation theory, at 420 eV and Γ. They were interpolated to 4×4×4 wavevectors. The long-ranged forces of the Born charges are left out in every cell, where the filled and empty levels at that k-point, which may be a defect's, lie within 0.5 eV, and the levels there are smeared by 0.05 eV. A mode's diffusivity sums its couplings to the others by the heat flux, and we gave that sum's delta function a Gaussian's standard deviation of 0.38 to 0.4 meV, which is four spacings of the lower half of the modes. The modes have Bose–Einstein statistics, and the structure is frozen at every temperature. Anharmonicity, the long free paths of sound waves, any electrons' heat and a film's interfaces are left out.", "known_error": "It usually reads low, and it failed its check on changes. For about 35 chalcogenide glasses and films at room temperature, it gave a median of about 0.75 of the measured value, and 0.6 to 1.15 for eight in ten. Most bulk selenides read about 0.7, as did Ge₂Sb₂Te₅, the best-measured film, while one laboratory's films and two Te-rich glasses mostly read high. It followed the changes among bulk Ge–Ga–Se glasses, but among like tellurides it did worse than assuming none. Other temperatures are unchecked, and many such glasses soften or crystallise below 600 K.", "numerical_tests": "In tests on about ten chalcogenide cells, another k-point moved the value at 300 K by up to 4%, and the recommended 500 eV by about 1% at most. Leaving out the Born charges' forces lowered it by 2 to 6%. VASP's force constants, with our own sum, gave 7% more in one cell. Twice the atoms moved GeSe₂'s by −1 ± 3%.", "at_300_k_w_per_m_k": 0.155, "its_standard_error_over_the_cells": 0.003, "by_cell_at_300_k_w_per_m_k": {"1": 0.152, "2": 0.168, "3": 0.153, "4": 0.152, "5": 0.153, "6": 0.152}, "thermal_diffusivity_at_300_k_mm2_per_s": 0.112, "by_temperature_w_per_m_k": {"100 K": 0.139, "150 K": 0.148, "200 K": 0.152, "250 K": 0.154, "300 K": 0.155, "400 K": 0.156, "500 K": 0.157, "600 K": 0.157}}, "minimum_thermal_conductivity": {"method": "Cahill and Pohl's formula, for comparison, with the speeds of sound from Voigt's averages of VASP's r²SCAN+rVV10 elastic constants. For those a learned potential proposed how the ions follow a strain.", "known_error": "It reads high. For about 35 chalcogenides, the value at 300 K was a median 1.3 times the measured one, and 1.1 to 2.1 for eight in ten. Such cells' Young's moduli average about 14% under the measured ones, so the speeds are probably a little low.", "longitudinal_and_transverse_speeds_km_per_s": [2.36, 1.31], "at_300_k_w_per_m_k": 0.29, "at_high_temperature_w_per_m_k": 0.3}, "thermodynamics": {"method": "Our harmonic sums over the same r²SCAN+rVV10 modes of our DFT code, at constant volume.", "known_error": "They weren't checked against measurements. They leave out anharmonicity, expansion, the glass transition and the configurational entropy.", "heat_capacity_j_per_g_k": {"100 K": 0.225, "150 K": 0.269, "200 K": 0.291, "250 K": 0.302, "300 K": 0.309, "400 K": 0.316, "500 K": 0.319, "600 K": 0.321}, "vibrational_entropy_at_300_k_j_per_k_and_mole_of_atoms": 40.7, "zero_point_energy_mev_per_atom": 26.7}, "vibrations": {"method": "Our sums over the same harmonic r²SCAN+rVV10 modes and Allen–Feldman diffusivities of our DFT code, with the cells pooled. A participation ratio is 1 where all atoms share a mode's energy equally.", "known_error": "They weren't checked against measurements. In four cells of various glasses, VASP's wavenumbers agreed within about 5 cm⁻¹ (root mean square). So small a cell describes the lowest band poorly, and overstates a localised mode's participation ratio.", "columns": ["per cent of the modes", "their mean diffusivity in mm²/s", "per cent of the conductivity at 300 K", "their mean participation ratio at Γ"], "by_wavenumber_per_cm": {"0 to 20": [2.1, 0.507, 9.9, 0.28], "20 to 40": [7.7, 0.283, 20.3, 0.39], "40 to 60": [10.0, 0.211, 19.8, 0.45], "60 to 80": [11.2, 0.167, 17.4, 0.47], "80 to 100": [10.7, 0.13, 12.9, 0.47], "100 to 120": [8.8, 0.098, 7.9, 0.4], "120 to 140": [4.7, 0.057, 2.5, 0.27], "140 to 160": [1.8, 0.009, 0.2, 0.08], "160 to 180": [4.7, 0.023, 1.0, 0.14], "180 to 200": [5.6, 0.023, 1.1, 0.15], "200 to 220": [5.7, 0.027, 1.3, 0.16], "220 to 240": [6.6, 0.031, 1.7, 0.19], "240 to 260": [7.9, 0.031, 2.0, 0.21], "260 to 280": [7.8, 0.024, 1.5, 0.16], "280 to 300": [3.6, 0.012, 0.4, 0.08], "300 to 320": [0.9, 0.004, 0.0, 0.04]}}, "run_times": ["r²SCAN+rVV10 relaxation, perturbation theory and Allen–Feldman sums in our DFT code, 6 runs (100 atoms): 3,333 to 4,701 s each on 16 vCPUs (AMD EPYC)."]}